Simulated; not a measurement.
{"formula": "CuGeON", "space_group": "Pmc2_1", "property": "phonon spectrum", "method": {"name": "harmonic phonons by finite displacements in r²SCAN", "program": "The DFT code for the forces and phonopy 4.13 for the interpolation, with our own scripts for the force constants and sums", "known_error": "In our tests of r²SCAN on insulators without moments, the highest optical frequency at Γ, without any longitudinal shift, was typically 1.3% from the measured one (91 crystals) and the entropy at 298 K 1.2% (62), with nine in ten within about 6 and 4%, but one soft polar mode was 30% too low."}, "notes": ["The force constants are from frozen waves at 10 distinct wavevectors, on a superlattice that is at least 11 Å across.", "The LO–TO splitting is from Born charges and ε∞ found by perturbation theory with r²SCAN.", "The optical frequencies at Γ are without the shift of the longitudinal modes.", "The sums over the modes are given whether or not the crystal survives to each temperature, and leave out anharmonicity and thermal expansion.", "An instability between the calculated wavevectors could be missed, as could a weak one to a uniform strain.", "The Debye temperature is that of a Debye spectrum with the same mean frequency, and can lie far from the usual one, which rests on the sound waves.", "The dispersion's lines are in the reciprocal axes of the conventional cell, and run from Γ up to the wave that doubles the primitive cell. A point with * is interpolated, which is least sure for the lowest branches, and can make a real mode imaginary. At ζ = 0 the longitudinal modes have their shift for that direction.", "Wavevectors q are in the reciprocal axes of the conventional cell.", "The remaining notes are on the crystal's structure and ground state.", "r²SCAN puts Cu's and Ag's filled d levels too high, so such a compound's gap is typically 0.6 to 1.1 eV too narrow, and can close."], "values": {"has_imaginary_modes": false, "highest_frequency_cm-1": 952, "optical_frequencies_at_gamma_cm-1": [92, 110, 118, 147, 155, 166, 192, 194, 247, 278, 314, 444, 520, 536, 569, 710, 733, 740, 764, 824, 903], "highest_longitudinal_frequency_at_gamma_cm-1": 951, "frequencies_at_zone_boundary_cm-1": {"q = (0, 1/2, 1/2)": [58, 58, 62, 62, 130, 130, 145, 145, 174, 174, 227, 227, 281, 281, 485, 485, 573, 573, 725, 725, 743, 743, 891, 891], "q = (0, 1/2, 0)": [64, 72, 75, 83, 121, 127, 137, 163, 167, 172, 191, 192, 310, 311, 448, 514, 536, 588, 711, 739, 764, 781, 824, 952], "q = (0, 0, 1/2)": [64, 64, 118, 118, 140, 140, 158, 158, 166, 166, 175, 175, 289, 289, 493, 493, 572, 572, 725, 725, 743, 743, 894, 894], "q = (1/2, 1/2, 0)": [69, 74, 79, 126, 129, 173, 174, 196, 232, 271, 272, 298, 362, 397, 421, 504, 510, 570, 724, 736, 777, 795, 816, 870], "q = (1/2, 0, 0)": [74, 86, 105, 117, 140, 149, 188, 232, 238, 244, 254, 272, 381, 401, 422, 504, 513, 568, 724, 736, 765, 799, 821, 870], "q = (1/2, 0, 1/2)": [88, 88, 129, 129, 164, 164, 169, 169, 226, 226, 284, 284, 377, 377, 480, 480, 544, 544, 728, 728, 782, 782, 852, 852], "q = (1/2, 1/2, 1/2)": [99, 99, 129, 129, 156, 156, 199, 199, 231, 231, 252, 252, 384, 384, 480, 480, 544, 544, 728, 728, 781, 781, 852, 852]}, "dispersion_cm-1": {"(ζ, 0, 0)": {"ζ = 0": [0, 0, 0, 92, 110, 118, 147, 155, 166, 194, 239, 247, 278, 314, 444, 520, 536, 569, 710, 733, 764, 813, 824, 903], "ζ = 1/8*": [31, 41, 75, 96, 118, 153, 163, 167, 177, 194, 246, 266, 277, 313, 442, 517, 533, 570, 711, 746, 755, 816, 823, 897], "ζ = 1/4*": [55, 83, 89, 109, 114, 164, 191, 204, 208, 223, 243, 275, 326, 327, 434, 510, 525, 571, 715, 737, 767, 814, 824, 885], "ζ = 3/8*": [69, 88, 107, 115, 119, 160, 190, 233, 233, 240, 242, 273, 362, 381, 426, 505, 516, 570, 726, 726, 771, 805, 822, 874], "ζ = 1/2": [74, 86, 105, 117, 140, 149, 188, 232, 238, 244, 254, 272, 381, 401, 422, 504, 513, 568, 724, 736, 765, 799, 821, 870]}, "(0, ζ, 0)": {"ζ = 0": [0, 0, 0, 92, 110, 118, 147, 155, 166, 192, 194, 247, 281, 318, 444, 526, 547, 569, 710, 740, 764, 782, 824, 951], "ζ = 1/8*": [18, 27, 33, 93, 107, 118, 144, 158, 166, 191, 192, 240, 284, 319, 445, 524, 544, 574, 710, 740, 764, 782, 824, 951], "ζ = 1/4*": [35, 50, 61, 98, 100, 119, 141, 163, 166, 183, 192, 223, 292, 319, 446, 520, 539, 581, 711, 739, 764, 782, 824, 952], "ζ = 3/8*": [52, 67, 78, 86, 115, 121, 138, 165, 166, 175, 192, 203, 302, 317, 448, 516, 536, 586, 711, 739, 764, 781, 824, 952], "ζ = 1/2": [64, 72, 75, 83, 121, 127, 137, 163, 167, 172, 191, 192, 310, 311, 448, 514, 536, 588, 711, 739, 764, 781, 824, 952]}, "(0, 0, ζ)": {"ζ = 0": [0, 0, 0, 92, 110, 118, 147, 155, 166, 192, 195, 254, 278, 314, 451, 520, 536, 601, 710, 733, 740, 769, 872, 903], "ζ = 1/8*": [18, 35, 36, 96, 104, 120, 152, 154, 164, 191, 196, 252, 267, 316, 456, 515, 543, 598, 711, 734, 738, 766, 875, 902], "ζ = 1/4*": [35, 71, 73, 91, 108, 125, 151, 160, 161, 187, 191, 240, 256, 314, 468, 507, 553, 592, 715, 735, 736, 758, 882, 900], "ζ = 3/8*": [50, 78, 101, 107, 129, 132, 146, 156, 168, 175, 182, 205, 271, 305, 482, 500, 563, 582, 719, 730, 739, 750, 888, 897], "ζ = 1/2": [64, 64, 118, 118, 140, 140, 158, 158, 166, 166, 175, 175, 289, 289, 493, 493, 572, 572, 725, 725, 743, 743, 894, 894]}}, "density_of_states": {"bin_width_cm-1": 50, "percent_of_modes": [1, 10, 13, 12, 9, 8, 3, 3, 2, 4, 6, 5, 0, 0, 9, 7, 3, 5, 1, 0]}, "mean_frequency_cm-1": 391, "mean_frequency_by_element_cm-1": {"Cu": 169, "Ge": 287, "O": 470, "N": 636}, "debye_temperature_of_the_mean_frequency_K": 749, "widest_gap_cm-1": 109, "branch_groups": [{"branches": 14, "range_cm-1": [0, 401], "kinetic_energy_percent": {"Cu": 41, "Ge": 34, "O": 21}}, {"branches": 4, "range_cm-1": [421, 601], "kinetic_energy_percent": {"N": 44, "O": 31, "Ge": 19}}, {"branches": 6, "range_cm-1": [710, 952], "kinetic_energy_percent": {"N": 61, "O": 31}}], "zero_point_energy_meV_per_atom": 72.6, "vibrational_free_energy_meV_per_atom": {"50 K": 72, "100 K": 70, "200 K": 60, "298 K": 42, "600 K": -46, "1000 K": -217}, "vibrational_entropy_J_per_K_mol_atoms": {"50 K": 1.7, "100 K": 5.9, "200 K": 13.9, "298 K": 20.5, "600 K": 34.9, "1000 K": 46.9}, "isochoric_heat_capacity_J_per_K_mol_atoms": {"50 K": 3.7, "100 K": 8.7, "200 K": 14.6, "298 K": 18.1, "600 K": 22.6, "1000 K": 24.0}, "isochoric_specific_heat_at_298_K_J_per_g_K": 0.437, "mean_on_site_force_constant_N_per_m": {"Cu": 165, "Ge": 502, "O": 284, "N": 362}, "rms_displacement_along_one_axis_at_298_K_Å": {"Cu": 0.095, "Ge": 0.069, "O": 0.096, "N": 0.075}, "rms_displacement_along_one_axis_at_0_K_Å": {"Cu": 0.046, "Ge": 0.035, "O": 0.06, "N": 0.05}, "rms_displacement_by_axis_at_298_K_Å": {"Cu": {"a": 0.109, "b": 0.084, "c": 0.091}, "Ge": {"a": 0.065, "b": 0.067, "c": 0.074}, "O": {"a": 0.117, "b": 0.083, "c": 0.083}, "N": {"a": 0.072, "b": 0.07, "c": 0.083}}}, "structure": {"cell": {"a": 3.066, "b": 6.745, "c": 5.1}, "sites": [["Cu", "2a", 0, 0.0112, 0], ["Ge", "2b", 0.5, 0.3512, 0.3187], ["O", "2b", 0.5, 0.4207, 0.6531], ["N", "2a", 0, 0.2054, 0.2626]], "relaxed_in": "r²SCAN", "starting_structure": "a calculated one from the Open Quantum Materials Database"}, "ground_state": {"method": "r²SCAN", "program": "dft", "energy_above_hull_meV_per_atom": 102, "magnetic_order": "none"}, "notes_on_the_results": {"notes": ["The zone's boundary is listed only where a wave doubles the cell. The softest mode there has 44% of its kinetic energy on Ge, 36% on Cu and 12% on O, and moves the atoms mostly along a."]}, "run_times": {"this_property": ["r²SCAN single point, 17 runs (8 atoms, 256 k-points): 23 to 49 s each on 4 vCPUs (AMD EPYC), summing to 8.2 min.", "r²SCAN single point, 48 runs (16 atoms, 128 k-points): 12 to 35 s each on 16 vCPUs (AMD EPYC), summing to 13 min.", "r²SCAN single point, 24 runs (32 atoms, 64 k-points): 13 to 50 s each on 16 vCPUs, summing to 14 min.", "r²SCAN DFPT permittivity and Born charges with their ground state (8 atoms, 144 k-points, further k-points of its own for the field's response): 24 s on 16 vCPUs (AMD EPYC).", "phonopy, phonon spectrum and thermal properties from given force constants (8 atoms): 2 s on 4 vCPUs (Intel Xeon).", "phonopy, phonon density of states from given force constants (8 atoms): 2 s on 4 vCPUs (Intel Xeon).", "phonopy, phonon dispersion from given force constants (8 atoms): 1 s on 4 vCPUs (Intel Xeon).", "Together these used 8.0 vCPU-hours."]}}